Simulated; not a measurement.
{"formula": "LaPtCuIn5", "space_group": "Imm2", "property": "relaxed structure and formation energy", "method": {"name": "r²SCAN", "program": "dft", "known_error": "On alloys and other crystals with few anions or none in our tests, it missed measured formation enthalpies by 0.05 eV per atom and volumes by 1.5% on average. Its competing phases and elements may have used any of our builds. Put on one zero, their energies agreed within 0.13 meV per atom in nine of ten, but about one magnetic run in fifty ended in another state."}, "notes": ["A learned potential took the relaxation's first steps, and DFT finished it. No distortion of lower symmetry was looked for, except any that an order of spins or orbitals brings, so the crystal may be unstable against one.", "The values with spin–orbit coupling rest on a further run, with no atom moved. All the others leave it out.", "The hull is built from a list of measured and predicted phases of these elements, in the same method. Most of those were relaxed by a learned potential and then loosely by DFT, which in a few left the potential's cell as it was.", "In our tests the cohesive energies of 22 transition metals missed by 0.4 eV per atom on average, and a compound carries its elements' errors in proportion.", "The states at the Fermi level are averaged over about 0.1 eV.", "A label such as In1 counts that element's sites, in the structure's order.", "The formation energy is relative to double hcp La, fcc Pt, fcc Cu and tetragonal In.", "Our list of phases has no other structure of this formula, so none was compared."], "values": {"formation_energy_eV_per_atom": -0.477, "energy_above_hull_meV_per_atom": 61, "cohesive_energy_eV_per_atom": 3.66, "band_gap_eV": 0.0, "states_at_fermi_level_per_eV_per_atom": 0.33, "unenhanced_sommerfeld_coefficient_mJ_per_K2_per_mol_of_atoms": 0.78, "density_g_per_cm3": 8.9, "volume_Å3_per_atom": 22.67, "magnetic_order": "none", "formation_energy_with_spin_orbit_eV_per_atom": -0.473, "band_gap_with_spin_orbit_eV": 0.0, "states_at_fermi_level_with_spin_orbit_per_eV_per_atom": 0.33, "dimensions_of_bonding": 3, "is_polar": true, "nearest_neighbours_Å": {"Cu–In": 2.6, "Pt–In": 2.67, "La–Pt": 3.31}, "neighbours": {"La": "2 Pt at 3.31 Å, 2 Cu at 3.40 Å and 14 In at 3.63 to 4.02 Å", "Pt": "7 In (2 at 2.67, 1 at 2.70 and 4 at 2.88 Å) and 2 La at 3.31 Å", "Cu": "7 In (2 at 2.60, 1 at 2.64 and 4 at 2.86 Å) and 2 La at 3.40 Å", "In1": "1 Cu at 2.64 Å, 1 Pt at 2.70 Å (Cu–In–Pt 180°), 8 In (4 at 3.06 and 4 at 3.14 Å) and 2 La at 3.99 Å", "In2": "1 Pt at 2.67 Å, 2 Cu at 2.86 Å, 6 In at 3.03 to 3.19 Å and 2 La at 3.63 Å", "In3": "1 Cu at 2.60 Å, 2 Pt at 2.88 Å, 6 In (2 at 3.12, 3 at 3.14 and 1 at 3.19 Å) and 2 La at 3.66 Å"}, "lowest_mixture_of_other_formulas": [{"formula": "LaPt2In7", "space_group": "I4/mmm", "share_of_atoms": 0.625, "formation_energy_eV_per_atom": -0.617, "structure_is_by_analogy": true}, {"formula": "LaCuIn3", "space_group": "I4mm", "share_of_atoms": 0.312, "formation_energy_eV_per_atom": -0.489, "structure_is_by_analogy": true}, {"formula": "Cu", "share_of_atoms": 0.062}], "energy_above_that_mixture_meV_per_atom": 61}, "structure": {"cell": {"a": 4.34, "b": 7.984, "c": 10.467}, "sites": [["La", "2a", 0, 0, 0], ["Pt", "2b", 0, 0.5, 0.2613], ["Cu", "2b", 0, 0.5, 0.7505], ["In", "2b", 0, 0.5, 1.0029], ["In", "4d", 0, 0.1895, 0.3555], ["In", "4d", 0, 0.1964, 0.6601]], "relaxed_in": "r²SCAN", "before_relaxation": {"source": "a calculated one from the Open Quantum Materials Database", "space_group": "Imm2", "cell": {"a": 4.348, "b": 8.022, "c": 10.599}, "sites": [["La", "2a", 0, 0, 0], ["Pt", "2b", 0, 0.5, 0.25], ["Cu", "2b", 0, 0.5, 0.744], ["In", "2b", 0, 0.5, 0.9944], ["In", "4d", 0, 0.1942, 0.3514], ["In", "4d", 0, 0.1977, 0.6524]]}}, "notes_on_the_results": {"notes": ["No lower state came from starting with parallel spins."]}, "run_times": {"relaxation_and_ground_state": ["The learned potential PET-MAD, first guess at the structure, which DFT may not use (8 atoms): 11 s on 4 vCPUs (AMD EPYC).", "r²SCAN single point, 5 runs (8 atoms): from 19 s (192 k-points, light settings) to 52 s (540 k-points) on 4 vCPUs (Intel Xeon), summing to 2.9 min.", "r²SCAN relaxation (8 atoms, 288 k-points, 5 steps): 14 s on 16 vCPUs (AMD EPYC).", "r²SCAN single point with band energies (8 atoms, 288 k-points, bands at 228 k-points): 16 s on 16 vCPUs (AMD EPYC).", "r²SCAN single point with density of states (8 atoms, 135 k-points, 1,080-point k-mesh for the density of states): 19 s on 16 vCPUs (AMD EPYC).", "r²SCAN+SOC single point with density of states (8 atoms, 135 k-points, 1,080-point k-mesh for the density of states): 33 s on 16 vCPUs (AMD EPYC).", "Together these used 34 vCPU-minutes."]}}